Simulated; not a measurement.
{"conductor": "W (bcc)", "boundary": "Σ53 (950)[001] symmetric tilt boundary", "disorientation_deg": 31.9, "series": ["The resistance of grain boundaries in W (bcc): symmetric tilt about [001]", "The resistance of the Σ53 (950)[001] symmetric tilt boundary in cubic conductors"], "method": "Landauer transmission at zero bias between two semi-infinite perfect crystals, from plane-wave PAW DFT in our DFT code, in r²SCAN, PBEsol, LAK (the meta-GGA of Lebeda, Aschebrock and Kümmel) and PBEsol+SOC (with spin–orbit coupling), all on one structure. The junction's potential comes from a slab of 162 atoms, with about 15 Å or more of each crystal, k-points that span 38 Å or more, a Gaussian smearing of 0.1 eV and no search for lower electronic states. Each crystal's potential comes from a bulk run of its own. The plane waves fade out smoothly around 330 eV in r²SCAN, 330 eV in PBEsol, 570 eV in LAK and 330 eV in PBEsol+SOC. The conductance per area, G, is averaged over the electrons' energies at 300 K, with the atoms at rest, and is summed over 1,182 inequivalent k-points in r²SCAN, which the program refined. With G₁ and G₂ the perfect crystals' ballistic conductances, the specific resistance is 1/G − (1/G₁ + 1/G₂)/2, a formula that takes the arriving electrons' directions to be randomised. 1 fΩ m² is 10⁻¹⁵ Ω m². In r²SCAN, PBEsol, LAK and PBEsol+SOC we left out the program's second self-consistent run, at 300 K and on refined k-points.", "structure_found_by": "The clean boundary is flat, ordered and at 0 K. 2,666 trials on interatomic potentials, ranked by the learned potential PET-MAD, proposed its forms. r²SCAN relaxed the best in a periodic bicrystal, whose boundaries are about 14 Å apart, and this is the lowest that ended soundly, or the simplest that ties with it. It was then set between two perfect crystals at r²SCAN's lattice, which were held at the offset of that bicrystal's grains, and r²SCAN relaxed the 20 Å between them again, in a slab with about 7 Å or more of each.", "tests": "On 15 ordered grain boundaries in 11 conductors, 25 Å of each crystal in the slab changed the resistance by at most 0.5%. Relaxing a region about 10 Å thicker around each of those boundaries changed its resistance by at most 2%. As a second code, SIESTA with TBtrans repeated 200 of our smaller ordered boundaries in PBEsol, on the same structures and by the same formula. Of those, 95 had a guest, and 183 were drawn at random. It gave no result on 2 more. Our DFT code's whole resistance differed from SIESTA's by a median 1.3%, and by at most 20%.", "lab_check": "This method missed its lab check. As a share of what measured polycrystals show for each boundary crossed, which is itself uncertain by up to twofold, the median resistance of clean coincidence boundaries was about 90% in Al, 20% in Cu and 20% in Ni. Against less certain measurements it was about 50% in Au and 80% in Mo. Aluminium's coherent twin resisted 9 times as much as in its one measurement, in each of two programs. Earlier studies by this method missed too, as real boundaries in bulk metals resisted more than the calculated ones.", "doubts": ["Some of these results are doubtful; see the notes after them."], "results": {"r²SCAN": {"specific_resistance_fOhm_m2": 1.26, "conductance_per_fOhm_m2": 0.4101, "perfect_crystal's_ballistic_conductance_per_fOhm_m2": 0.845, "percent_of_channels_reflected": 51.5, "program's_estimate_of_the_k_sum's_error_in_the_conductance_percent": 0.9}, "PBEsol": {"specific_resistance_fOhm_m2": 1.15, "conductance_per_fOhm_m2": 0.4481, "perfect_crystal's_ballistic_conductance_per_fOhm_m2": 0.926, "percent_of_channels_reflected": 51.6, "program's_estimate_of_the_k_sum's_error_in_the_conductance_percent": 0.9}, "LAK": {"specific_resistance_fOhm_m2": 1.5, "conductance_per_fOhm_m2": 0.351, "perfect_crystal's_ballistic_conductance_per_fOhm_m2": 0.74, "percent_of_channels_reflected": 52.6, "program's_estimate_of_the_k_sum's_error_in_the_conductance_percent": 0.9}, "PBEsol+SOC": {"specific_resistance_fOhm_m2": 1.44, "conductance_per_fOhm_m2": 0.3684, "perfect_crystal's_ballistic_conductance_per_fOhm_m2": 0.788, "percent_of_channels_reflected": 53.2, "program's_estimate_of_the_k_sum's_error_in_the_conductance_percent": 0.8}}, "range_across_methods_as_percent_of_their_mean": 25.9, "resistivity_that_one_such_boundary_across_a_line_every_10_nm_would_add_uOhm_cm": {"r²SCAN": 12.6, "PBEsol": 11.5, "LAK": 15.0, "PBEsol+SOC": 14.4}, "copper_calculated_likewise": {"boundary": "Σ5 (210)[001] symmetric tilt boundary", "specific_resistance_fOhm_m2": {"r²SCAN": 0.142, "PBEsol": 0.14, "LAK": 0.146}, "this_boundary's_over_that": {"r²SCAN": 8.9, "PBEsol": 8.2, "LAK": 10}}, "the_boundary": {"about": "In r²SCAN, for the clean boundary in the periodic bicrystal. A bond joins atoms within 3.83 Å. An atom is disturbed if its neighbours lie, as a root mean square, over a tenth of the shortest bond from their places in either grain.", "lattice_constants_A": [3.169, 3.169, 3.169], "energy_J_m2": 2.915, "excess_volume_A3_per_A2": 0.32, "repeat's_area_A2": 51.7, "the_boundary's_plane_is": "no mirror or glide plane", "disturbed_atoms_per_nm2": 32.9, "net_bonds_missing_per_nm2": 7.7, "shortest_distances_A": {"bicrystal": {"W–W": 2.46}, "bulk": {"W–W": 2.74}}}, "its_electrons": {"method": "r²SCAN", "percent_reflected_at_0.15_eV_below_the_Fermi_level_at_it_and_0.15_eV_above": [50, 51, 55], "least_and_most_Bader_charge_e": {"between_the_crystals": {"W": [-0.09, 0.1]}, "in_the_lower_crystal": {"W": 0.01}}}, "structure": {"repeat_in_the_plane_A": [[3.169, 0.0, 0.0], [1.5845, 16.3134, 0.0]], "lower_crystal": {"fills_the_heights_below_A": 3.975, "vectors_A": [[3.169, 0.0, 0.0], [-1.5845, 16.3134, 0.0], [0.0, -7.0794, 0.3078]], "atoms_A": [["W", 1.067, 2.375, 6.899]]}, "atoms_between_A": [["W", 1.071, 0.829, 4.124], ["W", 2.647, 10.08, 4.44], ["W", 2.652, 2.983, 4.736], ["W", 4.235, 12.226, 5.063], ["W", 1.064, 5.14, 5.345], ["W", 2.657, 14.37, 5.68], ["W", 2.644, 7.311, 5.965], ["W", 2.663, 0.203, 6.289], ["W", 1.058, 9.469, 6.594], ["W", 1.079, 2.358, 6.882], ["W", 2.649, 11.613, 7.246], ["W", 2.647, 4.52, 7.489], ["W", 4.245, 13.754, 7.848], ["W", 1.048, 6.696, 8.082], ["W", 2.675, 15.89, 8.459], ["W", 2.624, 8.861, 8.749], ["W", 2.677, 1.747, 9.028], ["W", 4.213, 10.989, 9.408], ["W", 1.061, 3.9, 9.625], ["W", 2.661, 13.137, 10.034], ["W", 2.617, 6.097, 10.179], ["W", 4.312, 15.266, 10.638], ["W", 1.049, 8.247, 10.862], ["W", 1.172, 1.167, 11.146], ["W", 2.571, 10.326, 11.651], ["W", 2.615, 3.307, 11.824], ["W", 4.153, 12.498, 12.143], ["W", 0.967, 5.499, 12.221], ["W", 2.904, 14.726, 12.945], ["W", 2.724, 7.807, 13.04], ["W", 2.951, 0.621, 13.199], ["W", 2.38, 5.301, 14.264], ["W", 2.305, 12.212, 14.31], ["W", 0.755, 2.969, 14.35], ["W", 3.829, 9.962, 14.667], ["W", 1.86, 0.707, 15.395], ["W", 2.087, 7.836, 15.537], ["W", 1.924, 14.848, 15.719], ["W", 0.621, 5.632, 16.323], ["W", 3.708, 12.711, 16.435], ["W", 2.142, 3.444, 16.763], ["W", 2.143, 10.547, 16.986], ["W", 0.442, 1.325, 17.436], ["W", 3.715, 8.427, 17.672], ["W", 3.625, 15.445, 17.99], ["W", 2.143, 6.254, 18.374], ["W", 2.077, 13.309, 18.574], ["W", 0.528, 4.071, 18.954], ["W", 3.693, 11.166, 19.183], ["W", 2.084, 1.922, 19.562], ["W", 2.121, 9.028, 19.822], ["W", 2.079, 16.069, 20.143], ["W", 3.707, 6.873, 20.478], ["W", 3.676, 13.925, 20.755], ["W", 2.11, 4.698, 21.09], ["W", 2.1, 11.78, 21.355], ["W", 0.511, 2.538, 21.704], ["W", 3.694, 9.638, 21.987], ["W", 2.093, 0.384, 22.307], ["W", 2.108, 7.482, 22.615], ["W", 2.095, 14.545, 22.914], ["W", 0.521, 5.321, 23.234], ["W", 3.685, 12.397, 23.534], ["W", 2.104, 3.164, 23.854]], "upper_crystal": {"fills_the_heights_above_A": 23.997, "vectors_A": [[-3.169, 0.0, 0.0], [1.5845, -16.3134, 0.0], [0.0, 7.0794, 0.3078]], "atoms_A": [["W", 3.687, 13.938, 20.765]]}}, "notes_on_the_results": {"doubts": ["In the transmission's longer slab r²SCAN leaves a force of 0.11 eV/Å on a relaxed atom."]}, "run_times": ["r²SCAN relaxation between two leads, in our DFT code (110 atoms): 285 s on 32 vCPUs (Intel Xeon).", "r²SCAN transmission in our DFT code (162 atoms): 6,067 s on 32 vCPUs (AMD EPYC).", "PBEsol transmission in our DFT code (162 atoms): 11,329 s on 32 vCPUs (Intel Xeon).", "LAK transmission in our DFT code (162 atoms): 19,772 s on 32 vCPUs (AMD EPYC 9755).", "PBEsol+SOC transmission in our DFT code (162 atoms): 3,773 s on one H100."]}